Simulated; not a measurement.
{"formula": "Y4SeS5", "space_group": "Immm", "property": "band gap", "method": {"name": "HSE06, without phonons or spin–orbit coupling, but for the values that name the coupling", "program": "dft", "known_error": "In our tests on 150 semiconductors to which it gave 1 to 4 eV, HSE06 missed the measured gap by 0.3 eV on average, and was up to about 1 eV too narrow in ionic ones."}, "notes": ["Coordinates of k are in the reciprocal axes of the conventional cell."], "caution": "The crystal's structure or ground state is in some doubt; see the notes after the results.", "values": {"band_gap_eV": 1.22, "gap_type": "indirect, but nearly direct", "valence_top_at": "Γ", "conduction_bottom_at": "zone-boundary point k = (0, 0, 1)", "least_direct_gap_eV": 1.23, "least_direct_gap_at": "Γ", "band_gap_with_spin_orbit_eV": 1.2}, "structure": {"cell": {"a": 4.047, "b": 7.531, "c": 16.096}, "sites": [["Y", "4g", 0, 0.2385, 0], ["Y", "4i", 0, 0, 0.2893], ["Se", "2c", 0.5, 0.5, 0], ["S", "2b", 0, 0.5, 0.5], ["S", "8l", 0, 0.2632, 0.1659]], "relaxed_in": "r²SCAN+rVV10", "starting_structure": "a calculated one from the Alexandria database"}, "ground_state": {"method": "r²SCAN+rVV10", "program": "dft", "energy_above_hull_meV_per_atom": 64, "band_gap_eV": 0.72, "magnetic_order": "none"}, "notes_on_the_results": {"notes": ["The gap with spin–orbit coupling is HSE06's, less the 0.02 eV that the coupling takes from the gap in r²SCAN on this structure.", "The remaining notes are on the crystal's structure and ground state.", "The crystal's relaxation moved far from the starting structure.", "The crystal's relaxation began in space group C2/m with 10 atoms in the primitive cell, and ended within 0.03 Å of the higher symmetry of space group Immm."]}, "run_times": {"this_property": ["HSE06 single point with band energies (10 atoms, 80 k-points, bands at 5 k-points): 34 s on 16 vCPUs (AMD EPYC).", "r²SCAN single point, 2 runs (10 atoms): 12 s (40 k-points) and 18 s (160 k-points) on 4 vCPUs (AMD EPYC).", "r²SCAN single point with band energies (10 atoms, 96 k-points, bands at 179 k-points): 12 s on 16 vCPUs (AMD EPYC).", "r²SCAN single point with band energies, 2 runs (10 atoms, 96 k-points): 13 s (bands at 11 k-points) and 17 s (bands at 32 k-points) on 4 vCPUs (AMD EPYC).", "r²SCAN+SOC single point with band energies (10 atoms, 64 k-points, with a search for the band edges over many further k-points): 15 s on 16 vCPUs (AMD EPYC).", "Together these used 20 vCPU-minutes.", "Of these, the runs added for a study of the band edges with spin–orbit coupling (methods run: r²SCAN, r²SCAN+SOC) used 11 vCPU-minutes.", "A calculation may also rest on runs that weren't added for it."]}}